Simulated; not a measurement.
{"formula": "Sr2GaSbTe5", "space_group": "Cmc2_1", "property": "effective masses", "method": {"name": "r²SCAN+rVV10 without spin–orbit coupling or phonons, as the bare bands' conductivity masses, averaged over each edge's carriers at 300 K", "program": "The DFT code and BoltzTraP2 26.3.1", "known_error": "In our tests against HSE06 with spin–orbit coupling, r²SCAN's mean masses were 8% off for the electrons of 12 semiconductors and 13% off for the holes of nine, which were mostly too light."}, "notes": ["A carrier's mass is the harmonic mean over directions.", "The distance to the next band is the least at one k-point, among the states within 0.1 eV of the edge.", "Spin–orbit coupling on its heavy atoms can change the masses markedly.", "Coordinates of k are in the reciprocal axes of the conventional cell.", "The remaining notes are on the crystal's structure and ground state.", "Without spin–orbit coupling, a narrow gap in r²SCAN+rVV10 of a compound of Sb, Te, Hg or Tl can be too wide as well as too narrow."], "structure": {"cell": {"a": 4.377, "b": 19.837, "c": 13.618}, "sites": [["Sr", "4a", 0, 0.1121, 0], ["Sr", "4a", 0, 0.1256, 0.3669], ["Ga", "4a", 0, 0.4371, 0.2471], ["Sb", "4a", 0, 0.211, 0.6586], ["Te", "4a", 0, 0.0448, 0.6359], ["Te", "4a", 0, 0.2824, 0.0071], ["Te", "4a", 0, 0.3122, 0.3202], ["Te", "4a", 0, 0.3556, 0.6813], ["Te", "4a", 0, 0.4971, 0.911]], "relaxed_in": "r²SCAN+rVV10", "starting_structure": "a calculated one from the Alexandria database"}, "values": {"electron_mass_mₑ": 0.2, "electron_masses_by_direction_mₑ": {"along a": 0.12, "along c": 0.23, "along b": 0.42}, "electron_density_of_states_mass_mₑ": 0.21, "effective_density_of_conduction_states_at_300_K_per_cm3": 2.4e+18, "conduction_bottom_at": "Γ", "distance_to_the_next_conduction_band_eV": 0.59, "hole_mass_mₑ": 0.4, "hole_masses_by_direction_mₑ": {"along a": 0.27, "along c": 0.32, "along b": 1.6}, "hole_density_of_states_mass_mₑ": 0.72, "effective_density_of_valence_states_at_300_K_per_cm3": 1.5e+19, "valence_top_at": "near k = (0.23, 1, 0)", "distance_to_the_next_valence_band_eV": 0.44}, "ground_state": {"method": "r²SCAN+rVV10", "program": "dft", "energy_above_hull_meV_per_atom": 15, "magnetic_order": "none"}, "run_times": {"this_property": ["r²SCAN+rVV10 single point with band energies, 6 runs (18 atoms, 80 k-points): from 32 s (bands at 28 k-points) to 2.5 min (bands at 320 k-points) on 16 vCPUs (AMD EPYC), summing to 9.3 min.", "BoltzTraP2, band interpolation and Boltzmann transport (18 atoms, 4 bands, 613 irreducible k-points): 14 s on 4 vCPUs (AMD EPYC).", "Together these used 2.5 vCPU-hours."]}}